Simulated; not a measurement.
{"formula": "Y2ScAlO6", "space_group": "P2_1/c", "property": "Seebeck coefficient against doping and temperature", "of": {"carriers": "electrons"}, "method": {"name": "Boltzmann equation at a constant relaxation time, on r²SCAN's bands with spin–orbit coupling", "program": "The DFT code and BoltzTraP2 26.3.1", "known_error": "In our only tests with gaps over 1 eV in r²SCAN, on three oxides and TiCoSb, whose gaps reach 2.2 eV, it fell short of all 14 measured coefficients, typically by a third."}, "notes": ["BoltzTraP2 interpolated the bands from 155 k-points that symmetry leaves distinct, and misses further points near the edges by about 3 meV.", "Each mass is that of one parabolic band with as many electrons and the same conductivity or Seebeck coefficient.", "The values without an axis are for grains of all orientations side by side. In so low a symmetry the axes are the conductivity's principal ones, which are found anew at each doping and temperature.", "While one sign of carrier conducts, the coefficient depends on how the relaxation time changes with energy, and not on its length. The second set of values has scattering in proportion to the density of states, which in doped crystals missed measurements by more, nearly always falling short, and sometimes had the wrong sign.", "The highest power factor is sought among the dopings of 10¹⁷ to 10²¹ per cm³ that give the coefficient the carriers' own sign, and leave the Fermi level within 0.5 eV of the gap.", "Doping only moves the Fermi level in the static crystal's bands, which is crude at 10²¹ per cm³. Phonon drag and polarons are left out, and whether the crystal can be so doped or so heated isn't calculated.", "The remaining notes are on the crystal's structure and ground state.", "The gap in r²SCAN is typically 20 to 30% too narrow, by our tests."], "values": {"net_doping_per_cm3": [1e+18, 1e+19, 1e+20, 1e+21], "seebeck_coefficient_microvolt_per_K": {"300 K": [-542, -346, -164, -42], "600 K": [-638, -441, -248, -90], "900 K": [-702, -504, -309, -135]}, "seebeck_coefficient_with_scattering_by_density_of_states_microvolt_per_K": {"300 K": [-483, -288, -113, 6], "600 K": [-573, -376, -184, -18], "900 K": [-633, -434, -239, -57]}, "seebeck_coefficient_by_axis_microvolt_per_K": {"best conducting": {"300 K": [-541, -344, -170, -43], "600 K": [-643, -446, -252, -87], "900 K": [-701, -503, -307, -127]}, "second": {"300 K": [-548, -352, -162, -43], "600 K": [-636, -439, -246, -91], "900 K": [-701, -503, -308, -134]}, "third": {"300 K": [-533, -337, -154, -33], "600 K": [-630, -433, -242, -100], "900 K": [-711, -513, -319, -160]}}, "conductivity_over_relaxation_time_1e18_per_ohm_m_s": {"300 K": [0.019, 0.19, 1.8, 13], "600 K": [0.016, 0.16, 1.5, 10], "900 K": [0.011, 0.11, 1.1, 7.9]}, "conductivity_over_relaxation_time_by_axis_1e18_per_ohm_m_s": {"best conducting": {"300 K": [0.024, 0.24, 2.3, 18], "600 K": [0.02, 0.2, 1.9, 14], "900 K": [0.014, 0.14, 1.4, 10]}, "second": {"300 K": [0.023, 0.23, 2.3, 15], "600 K": [0.019, 0.19, 1.8, 13], "900 K": [0.013, 0.13, 1.3, 9.5]}, "third": {"300 K": [0.01, 0.1, 0.95, 5.4], "600 K": [0.0078, 0.078, 0.73, 4.8], "900 K": [0.0055, 0.054, 0.52, 3.9]}}, "fermi_level_above_the_conduction_band_bottom_eV": {"300 K": [-0.1, -0.04, 0.04, 0.2], "600 K": [-0.26, -0.14, -0.01, 0.17], "900 K": [-0.46, -0.28, -0.1, 0.12]}, "conductivity_mass_in_electron_masses": {"300 K": [1.5, 1.5, 1.5, 2.2], "600 K": [1.8, 1.8, 1.9, 2.7], "900 K": [2.6, 2.6, 2.7, 3.6]}, "seebeck_mass_in_electron_masses": {"300 K": [1.5, 1.5, 1.5, 1.4], "600 K": [1.5, 1.5, 1.6, 1.6], "900 K": [1.7, 1.7, 1.7, 1.8]}, "highest_power_factor_over_relaxation_time_1e10_W_per_m_K2_s": {"300 K": 5.0, "600 K": 11, "900 K": 15}, "doping_at_that_power_factor_per_cm3": {"300 K": 2e+20, "600 K": 3e+20, "900 K": 6e+20}, "seebeck_coefficient_at_that_power_factor_microvolt_per_K": {"300 K": -136, "600 K": -161, "900 K": -174}, "gap_of_these_bands_eV": 5.09}, "structure": {"cell": {"a": 5.293, "b": 5.548, "c": 9.266, "beta": 124.55}, "sites": [["Y", "4e", 0.2666, 0.062, 0.7498], ["Sc", "2a", 0, 0, 0], ["Al", "2d", 0.5, 0, 0.5], ["O", "4e", 0.1537, 0.039, 0.2617], ["O", "4e", 0.2624, 0.6884, 0.0544], ["O", "4e", 0.3736, 0.2083, 0.0584]], "relaxed_in": "r²SCAN", "starting_structure": "a calculated one from the Alexandria database"}, "ground_state": {"method": "r²SCAN", "program": "dft", "energy_above_hull_meV_per_atom": 31, "magnetic_order": "none"}, "notes_on_the_results": {"notes": ["The bands have a gap of 5.09 eV, against a gap of 5.09 eV without spin–orbit coupling.", "Within 0.3 eV of their bottom, the conduction bands have minima at the zone-boundary point k = (0.5, 0, 0) (one valley) and at a point near k = (0.39, 0, −0.26) (2 valleys, 0.30 eV higher). Here k is in the reciprocal axes of the conventional cell. Valleys with a barrier of under 15 meV between them count as one."]}, "run_times": {"this_property": ["r²SCAN+SOC single point with band energies, 3 runs (20 atoms, 48 k-points): from 17 s (bands at 5 k-points) to 46 s (bands at 127 k-points) on 16 vCPUs, summing to 85 s.", "BoltzTraP2, band interpolation and Boltzmann transport (20 atoms, 20 bands, 155 irreducible k-points): 7 s on 4 vCPUs (Intel Xeon).", "BoltzTraP2, band interpolation and search for valleys (20 atoms, 20 bands, 155 irreducible k-points): 2 s on 4 vCPUs (Intel Xeon).", "Together these used 23 vCPU-minutes."]}}